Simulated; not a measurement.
{"formula": "SeS2", "space_group": "P1", "property": "core-level binding energy in X-ray photoemission", "of": {"line": "Se 3d5/2"}, "method": {"name": "HSE06 without the valence electrons' spin–orbit coupling, with a core electron taken out of one atom in a supercell of 36 atoms, and the valence electrons relaxed (ΔSCF)", "program": "dft", "known_error": "In our tests without moments, this calculation in HSE06 put 15 measured lines of elements past Ti too low by 0.4 to 2.8 eV, so only differences between one element's crystals should be set against measurements."}, "notes": ["The hole leaves the supercell charged. The DFT code adds 0.40 eV for its periodic images, with the electrons' permittivity of 4.2 to 6.0 that it gives in r²SCAN.", "Counted from the valence band's top, an energy tells as much of that top as of the atom's charge, and a spectrum that is counted from the Fermi level would lie higher.", "The sites of Se are numbered as the structure lists them, and a value without a site is the mean over its atoms.", "The energies are the calculation's own, with no measured line to set their scale. In the supercell, the DFT code's search for a lower state of the electrons was off. Satellites, vibrations and surfaces are left out.", "The remaining notes are on the crystal's structure and ground state.", "The gap in r²SCAN+rVV10 is typically 20 to 30% too narrow, by our tests."], "values": {"binding_energy_from_the_valence_band_top_eV": 53.6, "binding_energy_from_the_valence_band_top_by_site_eV": {"Se1": 53.62, "Se2": 53.59}, "counted_from": "the valence band's top"}, "structure": {"cell": {"a": 4.532, "b": 6.285, "c": 6.257, "alpha": 78.89, "beta": 88.56, "gamma": 69.65}, "sites": [["Se", "1a", 0, 0, 0], ["Se", "1a", 0.0176, 0.0066, 0.3744], ["S", "1a", 0.1636, 0.3077, 0.3815], ["S", "1a", 0.5703, 0.2996, 0.8747], ["S", "1a", 0.7155, 0.5695, 0.7451], ["S", "1a", 0.752, 0.5701, 0.4123]], "relaxed_in": "r²SCAN+rVV10", "starting_structure": "a calculated one from the Alexandria database"}, "ground_state": {"method": "r²SCAN+rVV10", "program": "dft", "energy_above_hull_meV_per_atom": 45, "magnetic_order": "none"}, "notes_on_the_results": {"notes": ["The same calculation in plain r²SCAN gives a mean of 54.87 eV. Part of that difference is the core's own, and alike in all of the element's crystals."]}, "run_times": {"this_property": ["HSE06 single point (6 atoms, 48 k-points): 22 s on 16 vCPUs (AMD EPYC).", "r²SCAN DFPT permittivity and Born charges with their ground state (6 atoms, 112 k-points, further k-points of its own for the field's response): 22 s on 16 vCPUs (AMD EPYC).", "pydefect, image-charge correction: 3 s on 4 vCPUs (AMD EPYC).", "HSE06 ΔSCF core-level binding energy from a ground state and a spin-polarised core-hole run, 2 runs (36 atoms, 8 k-points): 23 to 30 min each on 32 vCPUs (Intel Xeon).", "r²SCAN+rVV10 single point (6 atoms, 48 k-points): 6 s on 4 vCPUs (AMD EPYC).", "r²SCAN single point (6 atoms, 48 k-points): 8 s on 4 vCPUs (AMD EPYC).", "r²SCAN ΔSCF core-level binding energy from a ground state and a spin-polarised core-hole run, 2 runs (36 atoms, 8 k-points): 46 to 49 s each on 16 vCPUs (AMD EPYC).", "Together these used 29 vCPU-hours."]}}